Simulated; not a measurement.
{"formula": "WMo2MnB4", "space_group": "Amm2", "property": "optical response and colour of a metal", "method": {"name": "r²SCAN", "program": "dft", "known_error": "In our tests on 21 metals, its reflectance near 633 nm missed the measured one by 4 percentage points in the median, but by 19 to 28 in copper, TiN and AuAl₂, and in an earlier test by 38 in VN."}, "notes": ["The spectrum is that of independent particles, without local fields or spin–orbit coupling. The free electrons' damping isn't calculated, but taken as 0.1 eV. The transitions between bands are smeared by 0.1 eV, and their lifetimes, which would smooth peaks and dips, are left out.", "A reflectance is a flat surface's at normal incidence, and the colour is that of its mirror reflection in daylight. They and ε are means over polarisations. The film is free-standing and has that mean ε, and the sunlight is AM1.5G. The sphere is far smaller than the wavelength, and a value for a range is a mean over photon energy.", "These are the figures of the magnetic order that is given, and can change much with that order. The plasma energy and colour can be far off if the moments are false.", "The lowest plasmon is taken as the first energy at which ε₁ rises through zero with an ε₂ under 2, or under 5 if that zero is sharp.", "The remaining notes are on the crystal's structure and ground state.", "r²SCAN can give a metal moments that are too large, or that the real one lacks, and can choose the wrong order."], "values": {"unscreened_plasma_energy_of_free_electrons_eV": 4.7, "least_unscreened_plasma_energy_over_polarisations_eV": 4.48, "polarisation_of_plasmon_and_onset": "none, as they are those of the mean ε", "lowest_plasmon_eV": null, "interband_onset_eV": null, "reflectance_percent": {"450 nm": 52, "550 nm": 58, "633 nm": 58, "650 nm": 58}, "permittivity_at_633_nm": {"ε1": -0.12, "ε2": 27}, "interband_ε2": {"0.5 eV": 69, "0.75 eV": 48, "1 eV": 39, "1.25 eV": 33, "1.5 eV": 31, "2 eV": 26, "3 eV": 15, "5 eV": 13}, "plasmonic_quality_−ε1/ε2_at_633_nm": 0.0, "colour_CIELAB": {"L*": 80, "a*": -1, "b*": 5, "C*": 5}, "sunlight_absorbed_by_an_opaque_piece_percent": 39, "daylight_through_a_10_nm_film_percent": 18, "width_of_hyperbolic_range_eV": 0.0, "absorption_of_a_small_sphere_in_water_um2_per_um3": {"400 to 700 nm": 13, "700 to 1350 nm": 4.3}, "mean_interband_ε2_from_800_to_2500_nm": 42}, "structure": {"cell": {"a": 6.083, "b": 3.145, "c": 8.334}, "sites": [["W", "2a", 0, 0, 0], ["Mo", "4c", 0.2541, 0, 0.2884], ["Mn", "2b", 0.5, 0, 0.0025], ["B", "2a", 0, 0, 0.7053], ["B", "2b", 0.5, 0, 0.6992], ["B", "4c", 0.2559, 0, 0.5791]], "relaxed_in": "r²SCAN", "starting_structure": "a calculated one, made by putting other elements into a structure from the Materials Project or the Crystallography Open Database and relaxing it with the learned potential PET-OMat"}, "ground_state": {"method": "r²SCAN", "program": "dft", "energy_above_hull_meV_per_atom": 24, "magnetic_order": "ferromagnetic"}, "notes_on_the_results": {"notes": ["The free electrons' plasma energy is 4.70 eV (4.8 along a, 4.5 along b and 4.8 along c). The mean ε₁ first rises through zero at 1.25 eV, but with an ε₂ of 34 that is too damped to count as a plasmon. The mean ε has no plasmon up to 24 eV.", "The mean ε₂ of the transitions between bands is already over 1 at 0.3 eV, the lowest energy that is looked at, so no onset is given.", "At 633 nm, by axis, ε is −0.53 + 26i along a, −1.8 + 28i along b and 2.0 + 27i along c. Depending on the polarisation, it reflects 58% along a, 60% along b and 57% along c, a contrast of 3 points.", "The absorption of a small sphere of it in water has no strong, clear peak between 0.5 and 5 eV, but rises to 35 μm² per μm³ by 5 eV. The sphere's plasmon needs ε₁ near −3.5 and a small ε₂.", "From 0.88 eV to 2.37 eV, ε₁ is negative for one polarisation and positive for another, and that is the widest of several such stretches. But to count as hyperbolic it has to be larger in size than ε₂ in both, and no such range is 0.05 eV wide. Within that stretch it comes nearest at 1.20 eV, where ε is −6.9 + 34i along a, 5.7 + 41i along b and −2.2 + 29i along c."]}, "run_times": {"this_property": ["r²SCAN single point with independent-particle optics (8 atoms, 1,152 k-points, 87 bands, k·p interpolation between the k-points, spin-polarised): 65 s on 16 vCPUs (AMD EPYC)."]}}